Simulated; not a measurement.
{"series": "on hydroxylated monoclinic HfO₂(-111), with 2.3 terminal OH and 2.3 bridging OH per nm²: M(NMe₂)₃ binds at O–H and loses NMe₂ as HNMe₂", "what_changes": "the central atom M", "about": "These values are gathered from the members' own records, and the series may have further members that aren't given here. A pair of members is compared in the methods that have both. The methods disagree on it if two put it in opposite orders, each by more than any stated margin, and it's otherwise too close to tell if one is within that margin. Signs are counted likewise. A percentage is null where the mean size is within the margin. Agreement between methods doesn't show that they're right.", "quantities": [{"quantity": "the barrier from the lowest earlier minimum on the surface to the saddle, in eV", "methods_and_checks": ["Plane-wave PAW DFT on slabs in the DFT code, with no zero-point terms. A learned potential proposed the structures, r²SCAN+rVV10 converged them, and any other method is a single point on those. This sort of step missed our check against measurements. Against 4 measured apparent activation energies, of silanes with silica's OH and of water with Al–CH₃, with zero-point terms added, r²SCAN+rVV10 was off by 0.27 eV on average (31% of their mean size), and too low in 2. On the same structures the error was 0.26 eV (30%) in HSE06-D3(BJ), 0.28 eV (33%) in rev-vdW-DF2, 0.48 eV (56%) in RPBE. Of 5 differences over 0.3 eV between those cases, r²SCAN+rVV10 had the right sign in 3, and was off by 0.45 eV (55%) on average. One reference was measured in supercritical CO₂, and one is our slope through two measured rates. No barrier of a metal precursor, or on a nitride, was checked. As a rough test of energies, one molecule's ligand exchanges in r²SCAN+rVV10 released this share of a whole cycle's measured heat, which includes the film's condensation: 72% for Al₂O₃. RPBE has no dispersion term, so can put a state that dispersion binds, as it does a large adsorbed molecule, far too high. The methods' agreement is therefore also counted without it."], "members": [{"member": "Ga (monomer)", "note": "Its own record lists a doubt. DFT also found a path with no barrier, whose end or products lie higher.", "r²SCAN+rVV10": 0.51, "HSE06-D3(BJ)": 0.54, "rev-vdW-DF2": 0.49, "RPBE": 0.64, "ωB97M-V": 0.68}, {"member": "Sb", "note": "Its own record lists a doubt. It counts from the gas bound at another site.", "r²SCAN+rVV10": 0.34, "HSE06-D3(BJ)": 0.39, "rev-vdW-DF2": 0.29, "RPBE": 0.17, "ωB97M-V": 0.45}], "agreement": {"margin": 0.03, "all methods but RPBE": {"on_each_member's_sign": {"agree": 2, "disagree": 0}, "on_each_pair's_order": {"agree": 1, "disagree": 0}}, "all methods": {"on_each_member's_sign": {"agree": 2, "disagree": 0}, "on_each_pair's_order": {"agree": 1, "disagree": 0}}, "HSE06-D3(BJ) against r²SCAN+rVV10": {"on_each_member's_sign": {"agree": 2, "disagree": 0}, "on_each_pair's_order": {"agree": 1, "disagree": 0}, "mean_difference": 0.04, "mean_absolute_difference_as_percent_of_the_mean_size": 9.4, "mean_absolute_difference_in_changes_between_members_as_percent_of_their_mean_size": 11.8}, "rev-vdW-DF2 against r²SCAN+rVV10": {"on_each_member's_sign": {"agree": 2, "disagree": 0}, "on_each_pair's_order": {"agree": 1, "disagree": 0}, "mean_difference": -0.035, "mean_absolute_difference_as_percent_of_the_mean_size": 8.2, "mean_absolute_difference_in_changes_between_members_as_percent_of_their_mean_size": 17.6}, "ωB97M-V against r²SCAN+rVV10": {"on_each_member's_sign": {"agree": 2, "disagree": 0}, "on_each_pair's_order": {"agree": 1, "disagree": 0}, "mean_difference": 0.14, "mean_absolute_difference_as_percent_of_the_mean_size": 32.9, "mean_absolute_difference_in_changes_between_members_as_percent_of_their_mean_size": 35.3}, "RPBE against r²SCAN+rVV10": {"on_each_member's_sign": {"agree": 2, "disagree": 0}, "on_each_pair's_order": {"agree": 1, "disagree": 0}, "mean_difference": -0.02, "mean_absolute_difference_as_percent_of_the_mean_size": 35.3, "mean_absolute_difference_in_changes_between_members_as_percent_of_their_mean_size": 176.5}}}, {"quantity": "the largest rise on the whole way from the reactants to the products, any desorption included, in eV", "methods_and_checks": ["Plane-wave PAW DFT on slabs in the DFT code, with no zero-point terms. A learned potential proposed the structures, r²SCAN+rVV10 converged them, and any other method is a single point on those. This sort of step missed our check against measurements. Against 4 measured apparent activation energies, of silanes with silica's OH and of water with Al–CH₃, with zero-point terms added, r²SCAN+rVV10 was off by 0.27 eV on average (31% of their mean size), and too low in 2. On the same structures the error was 0.26 eV (30%) in HSE06-D3(BJ), 0.28 eV (33%) in rev-vdW-DF2, 0.48 eV (56%) in RPBE. Of 5 differences over 0.3 eV between those cases, r²SCAN+rVV10 had the right sign in 3, and was off by 0.45 eV (55%) on average. One reference was measured in supercritical CO₂, and one is our slope through two measured rates. No barrier of a metal precursor, or on a nitride, was checked. As a rough test of energies, one molecule's ligand exchanges in r²SCAN+rVV10 released this share of a whole cycle's measured heat, which includes the film's condensation: 72% for Al₂O₃. RPBE has no dispersion term, so can put a state that dispersion binds, as it does a large adsorbed molecule, far too high. The methods' agreement is therefore also counted without it."], "members": [{"member": "Ga (monomer)", "note": "Its own record lists a doubt. DFT also found a path with no barrier, whose end or products lie higher.", "r²SCAN+rVV10": 0.83, "HSE06-D3(BJ)": 0.77, "rev-vdW-DF2": 0.73, "RPBE": 0.64, "ωB97M-V": 0.87}, {"member": "Sb", "note": "Its own record lists a doubt. It counts from the gas bound at another site.", "r²SCAN+rVV10": 0.34, "HSE06-D3(BJ)": 0.39, "rev-vdW-DF2": 0.29, "RPBE": 0.61, "ωB97M-V": 0.45}], "agreement": {"margin": 0.03, "all methods but RPBE": {"on_each_member's_sign": {"agree": 2, "disagree": 0}, "on_each_pair's_order": {"agree": 1, "disagree": 0}}, "all methods": {"on_each_member's_sign": {"agree": 2, "disagree": 0}, "on_each_pair's_order": {"agree": 0, "disagree": 0, "too_close_to_tell": 1}}, "HSE06-D3(BJ) against r²SCAN+rVV10": {"on_each_member's_sign": {"agree": 2, "disagree": 0}, "on_each_pair's_order": {"agree": 1, "disagree": 0}, "mean_difference": -0.005, "mean_absolute_difference_as_percent_of_the_mean_size": 9.4, "mean_absolute_difference_in_changes_between_members_as_percent_of_their_mean_size": 22.4}, "rev-vdW-DF2 against r²SCAN+rVV10": {"on_each_member's_sign": {"agree": 2, "disagree": 0}, "on_each_pair's_order": {"agree": 1, "disagree": 0}, "mean_difference": -0.075, "mean_absolute_difference_as_percent_of_the_mean_size": 12.8, "mean_absolute_difference_in_changes_between_members_as_percent_of_their_mean_size": 10.2}, "ωB97M-V against r²SCAN+rVV10": {"on_each_member's_sign": {"agree": 2, "disagree": 0}, "on_each_pair's_order": {"agree": 1, "disagree": 0}, "mean_difference": 0.075, "mean_absolute_difference_as_percent_of_the_mean_size": 12.8, "mean_absolute_difference_in_changes_between_members_as_percent_of_their_mean_size": 14.3}, "RPBE against r²SCAN+rVV10": {"on_each_member's_sign": {"agree": 2, "disagree": 0}, "on_each_pair's_order": {"agree": 0, "disagree": 0, "too_close_to_tell": 1}, "mean_difference": 0.04, "mean_absolute_difference_as_percent_of_the_mean_size": 39.3, "mean_absolute_difference_in_changes_between_members_as_percent_of_their_mean_size": 93.9}}}, {"quantity": "the saddle's energy from the gas, in eV", "methods_and_checks": ["Plane-wave PAW DFT on slabs in the DFT code, with no zero-point terms. A learned potential proposed the structures, r²SCAN+rVV10 converged them, and any other method is a single point on those. This sort of step missed our check against measurements. Against 4 measured apparent activation energies, of silanes with silica's OH and of water with Al–CH₃, with zero-point terms added, r²SCAN+rVV10 was off by 0.27 eV on average (31% of their mean size), and too low in 2. On the same structures the error was 0.26 eV (30%) in HSE06-D3(BJ), 0.28 eV (33%) in rev-vdW-DF2, 0.48 eV (56%) in RPBE. Of 5 differences over 0.3 eV between those cases, r²SCAN+rVV10 had the right sign in 3, and was off by 0.45 eV (55%) on average. One reference was measured in supercritical CO₂, and one is our slope through two measured rates. No barrier of a metal precursor, or on a nitride, was checked. As a rough test of energies, one molecule's ligand exchanges in r²SCAN+rVV10 released this share of a whole cycle's measured heat, which includes the film's condensation: 72% for Al₂O₃. RPBE has no dispersion term, so can put a state that dispersion binds, as it does a large adsorbed molecule, far too high. The methods' agreement is therefore also counted without it."], "members": [{"member": "Ga (monomer)", "note": "Its own record lists a doubt. DFT also found a path with no barrier, whose end or products lie higher.", "r²SCAN+rVV10": -2.7, "HSE06-D3(BJ)": -2.8, "rev-vdW-DF2": -2.18, "RPBE": 0.22, "ωB97M-V": -2.67}, {"member": "Sb", "note": "Its own record lists a doubt.", "r²SCAN+rVV10": -1.42, "HSE06-D3(BJ)": -1.55, "rev-vdW-DF2": -1.19, "RPBE": 0.61, "ωB97M-V": -1.38}], "agreement": {"margin": 0.03, "all methods but RPBE": {"on_each_member's_sign": {"agree": 2, "disagree": 0}, "on_each_pair's_order": {"agree": 1, "disagree": 0}}, "all methods": {"on_each_member's_sign": {"agree": 0, "disagree": 2}, "on_each_pair's_order": {"agree": 1, "disagree": 0}}, "HSE06-D3(BJ) against r²SCAN+rVV10": {"on_each_member's_sign": {"agree": 2, "disagree": 0}, "on_each_pair's_order": {"agree": 1, "disagree": 0}, "mean_difference": -0.115, "mean_absolute_difference_as_percent_of_the_mean_size": 5.6, "mean_absolute_difference_in_changes_between_members_as_percent_of_their_mean_size": 2.3}, "rev-vdW-DF2 against r²SCAN+rVV10": {"on_each_member's_sign": {"agree": 2, "disagree": 0}, "on_each_pair's_order": {"agree": 1, "disagree": 0}, "mean_difference": 0.375, "mean_absolute_difference_as_percent_of_the_mean_size": 18.2, "mean_absolute_difference_in_changes_between_members_as_percent_of_their_mean_size": 22.7}, "ωB97M-V against r²SCAN+rVV10": {"on_each_member's_sign": {"agree": 2, "disagree": 0}, "on_each_pair's_order": {"agree": 1, "disagree": 0}, "mean_difference": 0.035, "mean_absolute_difference_as_percent_of_the_mean_size": 1.7, "mean_absolute_difference_in_changes_between_members_as_percent_of_their_mean_size": 0.8}, "RPBE against r²SCAN+rVV10": {"on_each_member's_sign": {"agree": 0, "disagree": 2}, "on_each_pair's_order": {"agree": 1, "disagree": 0}, "mean_difference": 2.48, "mean_absolute_difference_as_percent_of_the_mean_size": 120.1, "mean_absolute_difference_in_changes_between_members_as_percent_of_their_mean_size": 69.5}}}, {"quantity": "the adsorption energy, in eV", "methods_and_checks": ["Plane-wave PAW DFT on slabs in the DFT code, with no zero-point terms. A learned potential proposed the structures, r²SCAN+rVV10 converged them, and any other method is a single point on those. This sort of step missed our check against measurements. Against 4 measured apparent activation energies, of silanes with silica's OH and of water with Al–CH₃, with zero-point terms added, r²SCAN+rVV10 was off by 0.27 eV on average (31% of their mean size), and too low in 2. On the same structures the error was 0.26 eV (30%) in HSE06-D3(BJ), 0.28 eV (33%) in rev-vdW-DF2, 0.48 eV (56%) in RPBE. Of 5 differences over 0.3 eV between those cases, r²SCAN+rVV10 had the right sign in 3, and was off by 0.45 eV (55%) on average. One reference was measured in supercritical CO₂, and one is our slope through two measured rates. No barrier of a metal precursor, or on a nitride, was checked. As a rough test of energies, one molecule's ligand exchanges in r²SCAN+rVV10 released this share of a whole cycle's measured heat, which includes the film's condensation: 72% for Al₂O₃. RPBE has no dispersion term, so can put a state that dispersion binds, as it does a large adsorbed molecule, far too high. The methods' agreement is therefore also counted without it."], "members": [{"member": "Ga (monomer)", "note": "Its own record lists a doubt. In its adsorbed state a bond of the surface's own has already changed.", "r²SCAN+rVV10": -3.21, "HSE06-D3(BJ)": -3.33, "rev-vdW-DF2": -2.67, "RPBE": -0.42, "ωB97M-V": -3.35}, {"member": "Sb", "note": "Its own record lists a doubt.", "r²SCAN+rVV10": -1.75, "HSE06-D3(BJ)": -1.94, "rev-vdW-DF2": -1.48, "RPBE": 0.45, "ωB97M-V": -1.83}], "agreement": {"margin": 0.03, "all methods but RPBE": {"on_each_member's_sign": {"agree": 2, "disagree": 0}, "on_each_pair's_order": {"agree": 1, "disagree": 0}}, "all methods": {"on_each_member's_sign": {"agree": 1, "disagree": 1}, "on_each_pair's_order": {"agree": 1, "disagree": 0}}, "HSE06-D3(BJ) against r²SCAN+rVV10": {"on_each_member's_sign": {"agree": 2, "disagree": 0}, "on_each_pair's_order": {"agree": 1, "disagree": 0}, "mean_difference": -0.155, "mean_absolute_difference_as_percent_of_the_mean_size": 6.3, "mean_absolute_difference_in_changes_between_members_as_percent_of_their_mean_size": 4.8}, "rev-vdW-DF2 against r²SCAN+rVV10": {"on_each_member's_sign": {"agree": 2, "disagree": 0}, "on_each_pair's_order": {"agree": 1, "disagree": 0}, "mean_difference": 0.405, "mean_absolute_difference_as_percent_of_the_mean_size": 16.3, "mean_absolute_difference_in_changes_between_members_as_percent_of_their_mean_size": 18.5}, "ωB97M-V against r²SCAN+rVV10": {"on_each_member's_sign": {"agree": 2, "disagree": 0}, "on_each_pair's_order": {"agree": 1, "disagree": 0}, "mean_difference": -0.11, "mean_absolute_difference_as_percent_of_the_mean_size": 4.4, "mean_absolute_difference_in_changes_between_members_as_percent_of_their_mean_size": 4.1}, "RPBE against r²SCAN+rVV10": {"on_each_member's_sign": {"agree": 1, "disagree": 1}, "on_each_pair's_order": {"agree": 1, "disagree": 0}, "mean_difference": 2.5, "mean_absolute_difference_as_percent_of_the_mean_size": 100.6, "mean_absolute_difference_in_changes_between_members_as_percent_of_their_mean_size": 40.4}}}, {"quantity": "the reaction energy, in eV", "methods_and_checks": ["Plane-wave PAW DFT on slabs in the DFT code, with no zero-point terms. A learned potential proposed the structures, r²SCAN+rVV10 converged them, and any other method is a single point on those. This sort of step missed our check against measurements. Against 4 measured apparent activation energies, of silanes with silica's OH and of water with Al–CH₃, with zero-point terms added, r²SCAN+rVV10 was off by 0.27 eV on average (31% of their mean size), and too low in 2. On the same structures the error was 0.26 eV (30%) in HSE06-D3(BJ), 0.28 eV (33%) in rev-vdW-DF2, 0.48 eV (56%) in RPBE. Of 5 differences over 0.3 eV between those cases, r²SCAN+rVV10 had the right sign in 3, and was off by 0.45 eV (55%) on average. One reference was measured in supercritical CO₂, and one is our slope through two measured rates. No barrier of a metal precursor, or on a nitride, was checked. As a rough test of energies, one molecule's ligand exchanges in r²SCAN+rVV10 released this share of a whole cycle's measured heat, which includes the film's condensation: 72% for Al₂O₃. RPBE has no dispersion term, so can put a state that dispersion binds, as it does a large adsorbed molecule, far too high. The methods' agreement is therefore also counted without it."], "members": [{"member": "Ga (monomer)", "note": "Its own record lists a doubt.", "r²SCAN+rVV10": -2.91, "HSE06-D3(BJ)": -3.06, "rev-vdW-DF2": -2.45, "RPBE": -0.9, "ωB97M-V": -2.93}, {"member": "Sb", "note": "Its own record lists a doubt. In RPBE another of its products lies lower.", "r²SCAN+rVV10": -2.32, "HSE06-D3(BJ)": -2.43, "rev-vdW-DF2": -1.98, "RPBE": -0.36, "ωB97M-V": -2.44}], "agreement": {"margin": 0.03, "all methods but RPBE": {"on_each_member's_sign": {"agree": 2, "disagree": 0}, "on_each_pair's_order": {"agree": 1, "disagree": 0}}, "all methods": {"on_each_member's_sign": {"agree": 2, "disagree": 0}, "on_each_pair's_order": {"agree": 1, "disagree": 0}}, "HSE06-D3(BJ) against r²SCAN+rVV10": {"on_each_member's_sign": {"agree": 2, "disagree": 0}, "on_each_pair's_order": {"agree": 1, "disagree": 0}, "mean_difference": -0.13, "mean_absolute_difference_as_percent_of_the_mean_size": 5.0, "mean_absolute_difference_in_changes_between_members_as_percent_of_their_mean_size": 6.8}, "rev-vdW-DF2 against r²SCAN+rVV10": {"on_each_member's_sign": {"agree": 2, "disagree": 0}, "on_each_pair's_order": {"agree": 1, "disagree": 0}, "mean_difference": 0.4, "mean_absolute_difference_as_percent_of_the_mean_size": 15.3, "mean_absolute_difference_in_changes_between_members_as_percent_of_their_mean_size": 20.3}, "ωB97M-V against r²SCAN+rVV10": {"on_each_member's_sign": {"agree": 2, "disagree": 0}, "on_each_pair's_order": {"agree": 1, "disagree": 0}, "mean_difference": -0.07, "mean_absolute_difference_as_percent_of_the_mean_size": 2.7, "mean_absolute_difference_in_changes_between_members_as_percent_of_their_mean_size": 16.9}, "RPBE against r²SCAN+rVV10": {"on_each_member's_sign": {"agree": 2, "disagree": 0}, "on_each_pair's_order": {"agree": 1, "disagree": 0}, "mean_difference": 1.99, "mean_absolute_difference_as_percent_of_the_mean_size": 75.9, "mean_absolute_difference_in_changes_between_members_as_percent_of_their_mean_size": 8.5}}}]}